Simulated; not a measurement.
{"formula": "MgHgO2", "space_group": "R-3m", "property": "point defect", "of": {"defect": "Cl on O's site"}, "method": {"name": "r²SCAN supercell at one k-point, searched from several starting structures in PBEsol, relaxed in VASP, given its energies by single points in our DFT code, corrected for its size, and set against HSE06's band edges", "program": "VASP 6.6.1 for the supercells' structures, with our DFT code for their energies, our DFT code for the band edges and the permittivity, and pydefect 0.10.1 for the correction", "known_error": "Twenty donors' levels were 0.15 eV from measured ones on average, but the seven deeper than 0.1 eV were 0.4 off and the worst 1.4; formation energies were 0.5 eV off for Schottky and Frenkel pairs, nearly all in halides, and a like calculation of neutral oxygen vacancies was 0.8 eV off. All those tests but the oxygen vacancies' had VASP's energies for the supercells, and not our DFT code's. The cells weren't relaxed again in our DFT code, which would usually change the energies only slightly."}, "notes": ["Charges from +1 to −1 were calculated, in a supercell of 64 atoms whose images lie 9.5 Å apart. There, at one mean-value k-point, away from Γ, VASP relaxed twelve defect structures with PBEsol, and then, with r²SCAN, the best at each charge that the defect held. A relaxation stops, often at its first step in the second functional, once it is predicted to gain under 4 meV more in the first or 8 meV in the second, and that gain is counted. One that runs out of steps may have up to 50 meV left. The size correction (after Kumagai and Oba) uses a static permittivity of 7.3 to 9.9 by axis.", "The remaining notes are on the crystal's structure and ground state.", "The gap in r²SCAN is typically 20 to 30% too narrow, by our tests.", "With spin–orbit coupling a gap in r²SCAN is usually too narrow, so it needn't be nearer the real one than the gap without."], "caution": "Some of these results are doubtful; see the notes after them.", "structure": {"cell": {"a": 3.199, "c": 18.042}, "sites": [["Mg", "3a", 0, 0, 0], ["Hg", "3b", 0, 0, 0.5], ["O", "6c", 0, 0, 0.3905]], "relaxed_in": "r²SCAN", "starting_structure": "a calculated one, made by putting other elements into a structure from the Materials Project or the Crystallography Open Database and relaxing it with the learned potential PET-OMat"}, "values": {"host_band_gap_eV": 3.21, "stable_charges": [1, 0], "further_charges_may_be_stable": true, "transition_levels": [{"charges": "+1/0", "above_valence_band_eV": null, "below_conduction_band_eV": null}], "formation_energy_with_fermi_level_at_valence_band_top_eV": {"+1": 0.55, "0": null}, "formation_energy_with_fermi_level_in_mid_gap_eV": 2.16, "growth_for_these_energies": {"chemical_potentials_from_elements_at_0_K_eV": {"Cl": -1.52, "O": -0.81}, "in_equilibrium_with": ["elemental Hg", "solid MgO from the Materials Project", "solid Hg₃OCl from the Materials Project"]}, "unpaired_electrons": {"+1": 0, "0": 1}}, "ground_state": {"method": "r²SCAN", "program": "our DFT code", "energy_above_hull_meV_per_atom": 0, "magnetic_order": "none"}, "notes_on_the_results": {"notes": ["Aligned by the mean electrostatic potential, HSE06's valence-band top lies 0.79 eV below r²SCAN's, and its conduction-band bottom 0.02 eV above r²SCAN's, whose gap is 2.40 eV with the supercell's settings. These values leave out spin–orbit coupling, which narrows the ground state's gap by 0.13 eV. Unless it is said below, a deep level stays put while those edges move, so its depth changes by that edge's shift.", "The formation energies and levels are from single points in our DFT code with r²SCAN, at the same k-point, on the structures that VASP relaxed: the perfect cell's and the defect's at charges of +1, 0 and −1, and also as the trapped electron distorts it. The elements' energies are our DFT code's too, as the chemical potentials are. The structures, the spins, the orbitals that decide which states count and the relaxation that follows a capture are VASP's. So are r²SCAN's own gap and band edges above.", "It isn't known whether the defect can turn negative.", "At a charge of +1, it has 1 Hg at 2.25 Å and 3 Mg at 2.45 Å, where O had 1 Hg at 1.98 Å and 3 Mg at 2.12 Å. At a charge of 0 the defect has the localised electron. 29% of its orbital is on one Hg, with 21% on one O and 16% on one Cl nearby. The Hg's bond to O, of 1.92 Å, lengthens by 0.10 Å, and its bond to Cl, of 2.25 Å, lengthens by 0.17 Å.", "By these energies the crystal can't form from O₂ at 1000 K and 1 bar (−1.10 eV for O), so the growth that needs the least of that gas is taken, whether or not it is the best.", "The following capture's numbers are only for information, and aren't settled, since the energy of one of its two charges isn't. At a charge of 0 the defect can capture a hole from the valence-band top, which frees 2.61 eV. The atoms then move, by 2.3 amu^½ Å in mass-weighted distance, and give 0.58 eV to phonons, so the emission peaks at 2.03 eV. Of that relaxation, 0.14 eV is the correction for the cell's size, mostly for the ions' polarisation beyond it. The motion and its forces are only those within the cell. By the forces that set off that motion, the phonons' mean energy is 56 meV, and so the Huang–Rhys factor is 10. That makes the band 0.42 eV wide at half its height in the cold, and 0.48 eV at 300 K. The two states' parabolas cross 1.8 eV up, which is the classical barrier to capture without light. Any error in HSE06's gap passes into these energies.", "These further numbers aren't settled. A state at a charge of −1 isn't counted, since this method can't put a further, loosely held electron on the same footing as the trapped first one. If it is counted, then by r²SCAN's own states, at +1, 0 and −1, without the trapped one, (0/−1) lies 0.08 eV below the conduction-band bottom.", "At a charge of 0 the electron is loosely trapped. In our tests such ones came out up to 1.1 eV deeper than in HSE06, so that charge's energy and levels aren't settled.", "These numbers aren't settled, and are only for information. With the Fermi level at the valence-band top, the formation energy came out at 3.16 eV at a charge of 0. A localised carrier's energy is from an orbital of the distorted cell without it, and moves with its band edge from r²SCAN to HSE06. Counted from the valence-band top, the runs put the level (+1/0) at 2.61 eV.", "The supercell's shape and volume were held, and the strain around this Cl reaches its images, so the formation energies may be too high or too low.", "Only the nearest neighbours are listed, so longer bonds may be left out. HSE06 often makes so wide a gap too narrow, by a few tenths of an eV or, in the widest, by over 2 eV, so levels may lie further from one edge or both than is given, and one just inside the true gap may be missed. The edges' error also passes into the formation energies of charged states, and of those with a shallow or localised carrier."]}, "run_times": {"this_property": ["Our DFT code, r²SCAN single point, 6 runs: from 3 s (4 atoms, 196 k-points) to 51 s (64 atoms, 1 k-point) on 4 vCPUs, summing to 2.5 min.", "Our DFT code, HSE06 single point with band energies (4 atoms, 196 k-points, bands at 3 k-points): 15 s on 16 vCPUs (Intel Xeon).", "Our DFT code, r²SCAN single point with band energies, 2 runs (4 atoms, 432 k-points): 4 s (bands at 4 k-points) and 5 s (bands at 26 k-points) on 4 vCPUs (Intel Xeon).", "Our DFT code, r²SCAN DFPT Γ-point phonons, permittivity and Born charges with their ground state (4 atoms, 338 k-points, further k-points of its own for the field's response): 25 s on 4 vCPUs (Intel Xeon 6975P-C).", "pydefect, finite-size charge corrections, 16 runs: 2 to 5 s each on 4 vCPUs, summing to 44 s.", "Its runs, timed or not, include those on the perfect crystal, and any on an element, but not those behind its hull of competing phases."]}}